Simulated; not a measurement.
{"formula": "Ni2PdPt", "space_group": "Pmmm", "property": "electric field gradients and quadrupole couplings", "method": {"name": "r²SCAN", "program": "our DFT code", "known_error": "These runs use our DFT code's usual PAW data, as the ground state did."}, "notes": ["The gradients are for atoms at rest. Vzz is the tensor's principal value of largest size. A coupling is the size of eQVzz/h, for the isotope's tabulated quadrupole moment Q (Stone, IAEA, INDC(NDS)-0833, 2021).", "Spin–orbit coupling is left out, which can move the gradients at and beside Pt. In our tests it moved some heavy elements' by next to nothing, and Bi's in Bi₂Se₃ by over half.", "We haven't compared a gradient at Pt with measurement, so the known error doesn't cover it.", "The gradients are those of the magnetic state, whose order, uneven filling of the orbitals or slight distortion can give a site a gradient or an asymmetry that the structure's symmetry forbids. Where it makes a site's atoms differ, the largest is given. An NQR line leaves out the hyperfine field of that order, which would split it.", "The remaining notes are on the crystal's structure and ground state.", "r²SCAN can give a metal moments that are too large, or that the real one lacks, and can choose the wrong order."], "caution": "Some of these results are doubtful; see the notes after them.", "structure": {"cell": {"a": 2.696, "b": 3.568, "c": 5.411}, "sites": [["Ni", "2q", 0, 0, 0.2532], ["Pd", "1f", 0.5, 0.5, 0], ["Pt", "1h", 0.5, 0.5, 0.5]], "relaxed_in": "r²SCAN", "starting_structure": "a calculated one from the Alexandria database"}, "values": {"sites": {"Ni": {"Vzz_1e21_V_per_m2": 3.09, "asymmetry": 0.45, "isotope": "61Ni", "quadrupole_coupling_size_MHz": 12.1, "highest_NQR_line_MHz": 6.25}, "Pd": {"Vzz_1e21_V_per_m2": 1.56, "asymmetry": 0.61, "isotope": "105Pd", "quadrupole_coupling_size_MHz": 25.0, "highest_NQR_line_MHz": 7.05}, "Pt": {"Vzz_1e21_V_per_m2": 5.53, "asymmetry": 0.56, "Vzz_axis": "along b"}}}, "ground_state": {"method": "r²SCAN", "program": "our DFT code", "energy_above_hull_meV_per_atom": 27, "magnetic_order": "ferromagnetic"}, "notes_on_the_results": {"notes": ["By Löwdin's projections in our DFT code, Pt's d orbitals hold 9.03 electrons, and dxy + dx²−y² − (dxz + dyz)/2 − dz² is −0.06, with z along the axis of Vzz. These counts move charge from anions to cations, so they compare only between sites with like neighbours, and to about 0.03 electron. A positive imbalance makes Vzz more positive, but uneven p orbitals, which aren't counted, often outweigh it.", "The gradient at Pd and Pt is what is left of large parts that cancel. In our repeats of gradients over 0.3 × 10²¹ V/m² that passed our other checks, our DFT code's and VASP's sizes differed by over a quarter at 3 of 36 sites of Pd.", "The gradient at Ni is less sure than the known error says. In our repeats of gradients over 0.3 × 10²¹ V/m² that passed our other checks, our DFT code's and VASP's sizes differed by over a quarter at 17 of 48 sites of Ni, against 4% of the sites of most other elements.", "At Ni and Pd, a coarser mesh of k-points may change the gradient by up to a quarter, or by 0.04 × 10²¹ V/m² where it is small.", "The remaining notes are on the crystal's structure and ground state.", "The crystal's relaxation began in space group P4/mmm with 4 atoms in the primitive cell, and didn't keep that symmetry."]}, "run_times": {"this_property": ["Our DFT code, r²SCAN single point with electric field gradients (8 atoms, 3,740 k-points, spin-polarised): 66 s on 16 vCPUs (Intel Xeon).", "Our DFT code, r²SCAN single point with electric field gradients on a coarser k-mesh as a check (8 atoms, 1,782 k-points, spin-polarised): 90 s on 16 vCPUs (Intel Xeon).", "Our DFT code, r²SCAN single point (8 atoms, 840 k-points, spin-polarised): 71 s on 16 vCPUs (Intel Xeon).", "Together these used 61 vCPU-minutes."]}}